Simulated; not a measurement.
{"formula": "Na4Ge2Te5", "space_group": "P-1", "property": "effective masses", "method": {"name": "r²SCAN+rVV10 without spin–orbit coupling or phonons, as the bare bands' conductivity masses, averaged over each edge's carriers at 300 K", "program": "The DFT code and BoltzTraP2 26.3.1", "known_error": "In our tests against HSE06 with spin–orbit coupling, r²SCAN's mean masses were 8% off for the electrons of 12 semiconductors and 13% off for the holes of nine, which were mostly too light."}, "notes": ["A carrier's mass is the harmonic mean over directions.", "The distance to the next band is the least at one k-point, among the states within 0.1 eV of the edge.", "Spin–orbit coupling on its heavy atoms can change the masses markedly.", "Coordinates of k are in the reciprocal axes of the conventional cell.", "The remaining notes are on the crystal's structure and ground state.", "The gap in r²SCAN+rVV10 is typically 20 to 30% too narrow, by our tests."], "caution": "Some of these results are doubtful; see the notes after them.", "values": {"electron_mass_mₑ": 0.88, "electron_masses_by_direction_mₑ": {"at 15° from the normal to the ac plane": 0.47, "at 2° from a": 0.85, "normal to the ab plane": 8.0}, "electron_density_of_states_mass_mₑ": 1.6, "effective_density_of_conduction_states_at_300_K_per_cm3": 5.3e+19, "conduction_bottom_at": "near k = (−0.05, 0.5, 0.22)", "distance_to_the_next_conduction_band_eV": 0.13, "hole_mass_mₑ": 1.5, "hole_masses_by_direction_mₑ": {"at 12° from the normal to the bc plane": 0.89, "at 12° from [01−1]": 1.4, "at 4° from [011]": 9.1}, "hole_density_of_states_mass_mₑ": 2.7, "effective_density_of_valence_states_at_300_K_per_cm3": 1.1e+20, "valence_top_at": "near k = (0.06, −0.32, 0.19)", "distance_to_the_next_valence_band_eV": 0.1}, "structure": {"cell": {"a": 7.854, "b": 9.553, "c": 10.608, "alpha": 68.74, "beta": 70.84, "gamma": 68.13}, "sites": [["Na", "2i", 0.0334, 0.2638, 0.4828], ["Na", "2i", 0.1812, 0.0489, 0.086], ["Na", "2i", 0.2252, 0.5591, 0.076], ["Na", "2i", 0.3745, 0.3652, 0.6912], ["Ge", "2i", 0.3943, 0.7617, 0.6446], ["Ge", "2i", 0.4151, 0.9391, 0.7552], ["Te", "2i", 0.1016, 0.6695, 0.7877], ["Te", "2i", 0.1029, 0.1559, 0.7819], ["Te", "2i", 0.302, 0.9434, 0.4059], ["Te", "2i", 0.3085, 0.4701, 0.3751], ["Te", "2i", 0.4885, 0.234, 0.0167]], "relaxed_in": "r²SCAN+rVV10", "starting_structure": "a measured one from the Crystallography Open Database"}, "ground_state": {"method": "r²SCAN+rVV10", "program": "dft", "energy_above_hull_meV_per_atom": 0, "magnetic_order": "none"}, "notes_on_the_results": {"notes": ["HSE06 puts the valence top at zone-boundary point k = (0, 0.5, 0), so the holes' masses may differ from these.", "With spin–orbit coupling the valence top is at Γ, so the holes' masses may differ from these."]}, "run_times": {"this_property": ["r²SCAN+rVV10 single point with band energies, 6 runs (22 atoms, 18 k-points): from 8 s (bands at 2 k-points) to 99 s (bands at 320 k-points) on 16 vCPUs (AMD EPYC), summing to 5.3 min.", "BoltzTraP2, band interpolation and Boltzmann transport (22 atoms, 6 bands, 551 irreducible k-points): 7 s on 4 vCPUs (Intel Xeon).", "Together these used 85 vCPU-minutes."]}}